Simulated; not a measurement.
{"material": "amorphous Lu₂O₃ on In₂AsP", "family": "amorphous insulators on silicon, germanium and other cubic channels", "design": {"channel": "In2AsP", "host": "Lu", "guest": null, "share": 0.3, "nitrogen": 0}, "what": "one periodic stack of amorphous Lu₂O₃ and In₂AsP(001), with two interfaces", "formula": "In48Lu58As20O99P20", "method": "A stack is periodic, with two abrupt interfaces on In₂AsP(001), and has no native oxide, interlayer, hydrogen or fixed charge. Both of the channel's faces end in In. The insulator has just enough extra anions to take the electrons of the faces' cut bonds. The channel is an unstrained, ordered cell of eight atoms, and not a random alloy. The insulator was melted and quenched between the faces by the learned potential PET-MAD, with every mass set to 25 u, under restraints that keep the channel whole, its back bonds free of anions, the anions apart and the film unpolarised. Then r²SCAN relaxed it for up to about eight steps at one k-point, with the channel's inner planes held, and lined up the two sides by the potentials at their atoms. The insulator's edges are medians over 6 cells of the glass alone, which PET-MAD quenched and r²SCAN relaxed. They are from PBE0 with 1/ε∞ of exact exchange, in one snapshot of PET-MAD's zero-point and 300 K vibrations. The channel's edges are HSE06's at r²SCAN's lattice, with the valence edge raised as spin–orbit coupling raises r²SCAN's. The code is our DFT code, but for the channel's lattice and spin–orbit shift and the glass's ε∞, which are VASP's.", "check_against_measurements": {"summary": "This method failed its check, against internal photoemission from one group on 12 channels and photoemission from seven groups on silicon. Between channels, a change in the insulator's conduction edge over the channel's valence edge was 0.68 eV off (root mean square), where 0.5 was allowed and predicting no change gives 0.70. A change of insulator was 0.69 eV off for electrons, against 0.64, and 0.87 for holes, against 0.92. Without silica, both were about twice as far off as predicting no change. Against internal photoemission, the conduction edges of insulators other than silica lay 0.5 eV too low on silicon, on average, and 0.5 eV too high on germanium. Barriers for holes were 0.7 eV too high on average, and Al₂O₃'s and HfO₂'s on silicon 0.9 to 2.3 eV too high. Nine of the alloy channels weren't compared, SiGe among them. The channel's gap, which the barrier for electrons subtracts, is unchecked, as are the density, the permittivity and the bonds.", "properties": {}}, "caveats": ["The potential feels no long-range field, and it sets where the ions near the interface end up, and so the interface's dipole. Melting eight pairs again in r²SCAN moved their mean barriers by up to 0.7 eV, and the standard errors leave that out.", "A stack has a gap if r²SCAN gives it over 0.3 eV at its one k-point. The others are averaged in, and the mean is unsound if they are the majority.", "By our own rule, a cell is partly crystallised if its cations' strongest Bragg peak is over half a perfect crystal's. Glassy ones have 0.15 to 0.4 of it, and some lie between.", "The hybrid's gaps of these glasses can miss those of real films by about 2 eV either way. Silica's is 9.9 eV against a measured 8.9 (Afanas'ev and Stesmans, 2000)."], "this_stack": {"electron_barrier_ev": 2.66, "hole_barrier_ev": 2.091, "r2scan_gap_at_one_k_point_ev": 1.312}, "mean_of_all_stacks": {"electron_barrier_ev": 2.565, "hole_barrier_ev": 2.186, "percent_with_a_gap": 100.0}, "partly_crystallised": false, "strongest_bragg_peak_of_the_cations": 0.435, "mean_atom_of_the_channel_faces": {"bonds_to_insulator_anions": 2.375, "bonds_to_insulator_cations": 0.188, "bonds_along_the_face": 0.0, "share_with_under_four_bonds": 0.0}, "largest_force_left_ev_angstrom": 0.405, "quench_ps": 14.4, "structure_from_learned_potential": {"lattice_angstrom": [[12.012, 0.0, 0.0], [0.0, 12.012, 0.0], [0.0, 0.0, 31.267]], "sites_fractional": [["In", 0.0504, 0.0282, 0.4699], ["In", 0.237, 0.2476, 0.4782], ["In", 0.0318, 0.513, 0.4797], ["In", 0.2607, 0.7109, 0.4908], ["In", 0.461, 0.9808, 0.4921], ["In", 0.8036, 0.2592, 0.4955], ["In", 0.5348, 0.5091, 0.4865], ["In", 0.7183, 0.7522, 0.4741], ["P", 0.1292, 0.3779, 0.4292], ["As", 0.3694, 0.117, 0.4342], ["P", 0.1423, 0.8626, 0.4317], ["As", 0.3842, 0.6078, 0.4354], ["P", 0.6405, 0.364, 0.4405], ["As", 0.8824, 0.1297, 0.433], ["P", 0.602, 0.8851, 0.4315], ["As", 0.8743, 0.6264, 0.4358], ["In", 0.0052, 0.2527, 0.3823], ["In", 0.2454, 0.9975, 0.3825], ["In", 0.0047, 0.753, 0.385], ["In", 0.2502, 0.5008, 0.3824], ["In", 0.5062, 0.2511, 0.388], ["In", 0.742, 0.9973, 0.3852], ["In", 0.4997, 0.747, 0.384], ["In", 0.7448, 0.4969, 0.3865], ["P", 0.125, 0.125, 0.3361], ["As", 0.375, 0.375, 0.3361], ["P", 0.125, 0.625, 0.3361], ["As", 0.375, 0.875, 0.3361], ["P", 0.625, 0.125, 0.3361], ["As", 0.875, 0.375, 0.3361], ["P", 0.625, 0.625, 0.3361], ["As", 0.875, 0.875, 0.3361], ["In", 0.004, 0.0, 0.2881], ["In", 0.246, 0.25, 0.2881], ["In", 0.004, 0.5, 0.2881], ["In", 0.246, 0.75, 0.2881], ["In", 0.504, 0.0, 0.2881], ["In", 0.746, 0.25, 0.2881], ["In", 0.504, 0.5, 0.2881], ["In", 0.746, 0.75, 0.2881], ["P", 0.125, 0.375, 0.2401], ["As", 0.375, 0.125, 0.2401], ["P", 0.125, 0.875, 0.2401], ["As", 0.375, 0.625, 0.2401], ["P", 0.625, 0.375, 0.2401], ["As", 0.875, 0.125, 0.2401], ["P", 0.625, 0.875, 0.2401], ["As", 0.875, 0.625, 0.2401], ["In", 0.004, 0.25, 0.1921], ["In", 0.246, 0.0, 0.1921], ["In", 0.004, 0.75, 0.1921], ["In", 0.246, 0.5, 0.1921], ["In", 0.504, 0.25, 0.1921], ["In", 0.746, 0.0, 0.1921], ["In", 0.504, 0.75, 0.1921], ["In", 0.746, 0.5, 0.1921], ["P", 0.125, 0.125, 0.1441], ["As", 0.375, 0.375, 0.1441], ["P", 0.125, 0.625, 0.1441], ["As", 0.375, 0.875, 0.1441], ["P", 0.625, 0.125, 0.1441], ["As", 0.875, 0.375, 0.1441], ["P", 0.625, 0.625, 0.1441], ["As", 0.875, 0.875, 0.1441], ["In", 0.0031, 0.0045, 0.0983], ["In", 0.242, 0.2548, 0.0937], ["In", 0.006, 0.5021, 0.0928], ["In", 0.2399, 0.7533, 0.0973], ["In", 0.5001, 0.0073, 0.0971], ["In", 0.749, 0.2445, 0.0983], ["In", 0.5023, 0.5027, 0.0976], ["In", 0.7531, 0.741, 0.0953], ["P", 0.1248, 0.3752, 0.0401], ["As", 0.3842, 0.1412, 0.0429], ["P", 0.1254, 0.8878, 0.0498], ["As", 0.3663, 0.6249, 0.0516], ["P", 0.6238, 0.3693, 0.0534], ["As", 0.8805, 0.1283, 0.0483], ["P", 0.6168, 0.8705, 0.0537], ["As", 0.891, 0.6365, 0.0406], ["In", 0.9898, 0.254, 0.9922], ["In", 0.273, 0.9884, 0.0043], ["In", 0.9872, 0.8373, 0.9914], ["In", 0.2584, 0.5016, 0.9958], ["In", 0.4873, 0.2977, 0.9964], ["In", 0.7498, 0.9864, 0.0119], ["In", 0.4869, 0.7589, 0.0063], ["In", 0.7756, 0.4653, 0.0136], ["Lu", 0.033, 0.8302, 0.6475], ["O", 0.7724, 0.6664, 0.6795], ["O", 0.4851, 0.7179, 0.8156], ["Lu", 0.5414, 0.2677, 0.5448], ["O", 0.3444, 0.2987, 0.5262], ["O", 0.9975, 0.2822, 0.8263], ["O", 0.3714, 0.033, 0.8144], ["Lu", 0.2689, 0.1761, 0.5785], ["Lu", 0.465, 0.2237, 0.6535], ["O", 0.8702, 0.6246, 0.9099], ["O", 0.9773, 0.6548, 0.6404], ["Lu", 0.1682, 0.8746, 0.7352], ["O", 0.7044, 0.5144, 0.9545], ["Lu", 0.499, 0.0084, 0.5903], ["O", 0.2905, 0.2351, 0.9043], ["Lu", 0.6555, 0.1808, 0.9118], ["O", 0.1449, 0.1188, 0.8567], ["Lu", 0.0704, 0.0206, 0.9096], ["Lu", 0.8619, 0.5087, 0.6527], ["O", 0.5672, 0.8995, 0.5407], ["Lu", 0.7804, 0.2131, 0.6268], ["Lu", 0.258, 0.8095, 0.9262], ["O", 0.0665, 0.9539, 0.7815], ["Lu", 0.0315, 0.3268, 0.5637], ["Lu", 0.5725, 0.4638, 0.6151], ["Lu", 0.3009, 0.4596, 0.5584], ["O", 0.0852, 0.7748, 0.9418], ["Lu", 0.9051, 0.0222, 0.7189], ["O", 0.0951, 0.6354, 0.8573], ["O", 0.0803, 0.4539, 0.7658], ["O", 0.8585, 0.873, 0.6689], ["O", 0.7268, 0.8014, 0.8948], ["O", 0.4849, 0.6332, 0.6193], ["Lu", 0.5599, 0.028, 0.8337], ["O", 0.9042, 0.5345, 0.7239], ["O", 0.5795, 0.8407, 0.6982], ["Lu", 0.0818, 0.5678, 0.7129], ["O", 0.0656, 0.9677, 0.6889], ["Lu", 0.8158, 0.7413, 0.6137], ["O", 0.3877, 0.2923, 0.8078], ["O", 0.6286, 0.598, 0.8722], ["Lu", 0.7884, 0.6591, 0.8429], ["Lu", 0.6879, 0.9501, 0.6617], ["O", 0.4941, 0.2659, 0.7188], ["O", 0.1942, 0.334, 0.5931], ["O", 0.3525, 0.0351, 0.5462], ["O", 0.3907, 0.8599, 0.6107], ["Lu", 0.3097, 0.6909, 0.6255], ["Lu", 0.5872, 0.7881, 0.7647], ["O", 0.9369, 0.8822, 0.589], ["Lu", 0.4094, 0.905, 0.6887], ["O", 0.8093, 0.8357, 0.9793], ["Lu", 0.4232, 0.3037, 0.8742], ["O", 0.8958, 0.6633, 0.5554], ["Lu", 0.8624, 0.7418, 0.7321], ["O", 0.0607, 0.4203, 0.6762], ["O", 0.0143, 0.1721, 0.7219], ["O", 0.3382, 0.6407, 0.5512], ["Lu", 0.8111, 0.9494, 0.9159], ["O", 0.3561, 0.72, 0.882], ["O", 0.7903, 0.3208, 0.7628], ["Lu", 0.0018, 0.0574, 0.574], ["Lu", 0.7416, 0.6924, 0.9481], ["O", 0.5033, 0.1466, 0.8796], ["Lu", 0.5363, 0.5127, 0.932], ["O", 0.9399, 0.4621, 0.592], ["Lu", 0.0666, 0.8169, 0.8306], ["O", 0.7605, 0.11, 0.6886], ["Lu", 0.5018, 0.7394, 0.5594], ["Lu", 0.3384, 0.6712, 0.7494], ["Lu", 0.2428, 0.9069, 0.565], ["O", 0.2319, 0.9967, 0.9398], ["O", 0.8589, 0.1197, 0.5355], ["O", 0.4194, 0.4061, 0.6486], ["O", 0.4453, 0.1796, 0.5898], ["O", 0.4101, 0.8466, 0.756], ["O", 0.5807, 0.4386, 0.7719], ["O", 0.3614, 0.8363, 0.5147], ["O", 0.4342, 0.4806, 0.8772], ["O", 0.8233, 0.3415, 0.6746], ["O", 0.7151, 0.6547, 0.7752], ["Lu", 0.5185, 0.5438, 0.8198], ["O", 0.2792, 0.7617, 0.69], ["Lu", 0.8196, 0.9391, 0.8144], ["O", 0.2779, 0.5004, 0.7173], ["O", 0.6919, 0.0482, 0.6027], ["O", 0.9202, 0.3904, 0.5095], ["O", 0.2846, 0.2166, 0.6549], ["O", 0.131, 0.4715, 0.5341], ["O", 0.5892, 0.1123, 0.5174], ["Lu", 0.2333, 0.3936, 0.6561], ["O", 0.7322, 0.0621, 0.863], ["O", 0.1937, 0.4126, 0.8452], ["O", 0.8823, 0.0941, 0.7875], ["Lu", 0.347, 0.8498, 0.824], ["O", 0.5561, 0.696, 0.949], ["O", 0.8138, 0.8694, 0.5069], ["O", 0.9477, 0.9361, 0.8682], ["O", 0.0417, 0.7477, 0.7174], ["O", 0.7298, 0.5583, 0.6061], ["O", 0.9023, 0.7662, 0.8078], ["O", 0.4156, 0.4479, 0.9786], ["O", 0.5086, 0.0394, 0.6601], ["Lu", 0.8281, 0.2395, 0.8225], ["O", 0.0858, 0.9442, 0.5275], ["Lu", 0.2746, 0.5671, 0.8659], ["O", 0.2182, 0.5424, 0.6178], ["O", 0.4531, 0.9216, 0.8782], ["Lu", 0.9679, 0.8059, 0.5258], ["Lu", 0.0195, 0.4725, 0.8294], ["Lu", 0.6637, 0.2172, 0.7327], ["Lu", 0.0744, 0.133, 0.7924], ["Lu", 0.8064, 0.5038, 0.5478], ["O", 0.2862, 0.0151, 0.716], ["O", 0.583, 0.1174, 0.776], ["Lu", 0.9533, 0.3386, 0.7223], ["O", 0.9524, 0.9843, 0.9579], ["O", 0.4982, 0.6357, 0.726], ["O", 0.6159, 0.2898, 0.621], ["O", 0.9561, 0.2039, 0.6084], ["O", 0.3434, 0.5438, 0.7997], ["Lu", 0.7303, 0.4958, 0.744], ["O", 0.6525, 0.8055, 0.6162], ["Lu", 0.5473, 0.771, 0.8795], ["O", 0.2191, 0.5728, 0.9369], ["O", 0.1175, 0.1785, 0.526], ["O", 0.4949, 0.4492, 0.5503], ["O", 0.6269, 0.4901, 0.6844], ["Lu", 0.1647, 0.1175, 0.686], ["O", 0.1657, 0.0396, 0.6072], ["O", 0.6443, 0.8748, 0.8202], ["O", 0.6259, 0.643, 0.5162], ["O", 0.2115, 0.7641, 0.7889], ["O", 0.2041, 0.8962, 0.8676], ["Lu", 0.723, 0.0048, 0.5369], ["O", 0.845, 0.4931, 0.836], ["O", 0.8703, 0.3668, 0.9732], ["Lu", 0.6002, 0.68, 0.6682], ["O", 0.0124, 0.4346, 0.9005], ["Lu", 0.8329, 0.4378, 0.9086], ["O", 0.553, 0.3186, 0.9342], ["Lu", 0.1235, 0.2816, 0.8863], ["Lu", 0.3887, 0.1551, 0.7648], ["Lu", 0.4737, 0.4523, 0.7154], ["O", 0.157, 0.7689, 0.6002], ["Lu", 0.3186, 0.064, 0.881], ["O", 0.2158, 0.217, 0.7559], ["Lu", 0.0687, 0.6023, 0.5816], ["O", 0.3577, 0.8479, 0.9813], ["Lu", 0.0465, 0.6076, 0.9208], ["O", 0.7138, 0.3417, 0.545], ["O", 0.0462, 0.1892, 0.9361], ["Lu", 0.2499, 0.3906, 0.7807], ["O", 0.0955, 0.6788, 0.5112], ["O", 0.791, 0.9004, 0.7482], ["O", 0.703, 0.0555, 0.9547], ["O", 0.7612, 0.2939, 0.8816]]}, "structure_after_r2scan": {"lattice_angstrom": [[12.012, 0.0, 0.0], [0.0, 12.012, 0.0], [0.0, 0.0, 31.267]], "sites_fractional": [["In", 0.0404, 0.0409, 0.4834], ["In", 0.2447, 0.2447, 0.4753], ["In", 0.0365, 0.5111, 0.4791], ["In", 0.2621, 0.7088, 0.4914], ["In", 0.4673, 0.9735, 0.492], ["In", 0.7904, 0.2874, 0.4785], ["In", 0.5314, 0.505, 0.4877], ["In", 0.7166, 0.7396, 0.4725], ["P", 0.1321, 0.3767, 0.428], ["As", 0.3741, 0.1105, 0.4332], ["P", 0.1315, 0.8728, 0.4367], ["As", 0.3842, 0.6062, 0.4354], ["P", 0.6306, 0.3758, 0.4332], ["As", 0.8817, 0.1285, 0.4331], ["P", 0.6062, 0.8809, 0.4312], ["As", 0.8765, 0.6222, 0.4347], ["In", 0.0044, 0.2511, 0.3829], ["In", 0.2394, 0.9934, 0.3847], ["In", 0.0072, 0.7572, 0.3872], ["In", 0.2509, 0.502, 0.3824], ["In", 0.502, 0.246, 0.3867], ["In", 0.7433, 0.9986, 0.3859], ["In", 0.4989, 0.7461, 0.3846], ["In", 0.748, 0.5027, 0.3841], ["P", 0.125, 0.125, 0.3361], ["As", 0.375, 0.375, 0.3361], ["P", 0.125, 0.625, 0.3361], ["As", 0.375, 0.875, 0.3361], ["P", 0.625, 0.125, 0.3361], ["As", 0.875, 0.375, 0.3361], ["P", 0.625, 0.625, 0.3361], ["As", 0.875, 0.875, 0.3361], ["In", 0.004, 0.0, 0.2881], ["In", 0.246, 0.25, 0.2881], ["In", 0.004, 0.5, 0.2881], ["In", 0.246, 0.75, 0.2881], ["In", 0.504, 0.0, 0.2881], ["In", 0.746, 0.25, 0.2881], ["In", 0.504, 0.5, 0.2881], ["In", 0.746, 0.75, 0.2881], ["P", 0.125, 0.375, 0.2401], ["As", 0.375, 0.125, 0.2401], ["P", 0.125, 0.875, 0.2401], ["As", 0.375, 0.625, 0.2401], ["P", 0.625, 0.375, 0.2401], ["As", 0.875, 0.125, 0.2401], ["P", 0.625, 0.875, 0.2401], ["As", 0.875, 0.625, 0.2401], ["In", 0.004, 0.25, 0.1921], ["In", 0.246, 0.0, 0.1921], ["In", 0.004, 0.75, 0.1921], ["In", 0.246, 0.5, 0.1921], ["In", 0.504, 0.25, 0.1921], ["In", 0.746, 0.0, 0.1921], ["In", 0.504, 0.75, 0.1921], ["In", 0.746, 0.5, 0.1921], ["P", 0.125, 0.125, 0.1441], ["As", 0.375, 0.375, 0.1441], ["P", 0.125, 0.625, 0.1441], ["As", 0.375, 0.875, 0.1441], ["P", 0.625, 0.125, 0.1441], ["As", 0.875, 0.375, 0.1441], ["P", 0.625, 0.625, 0.1441], ["As", 0.875, 0.875, 0.1441], ["In", 0.0046, 0.0029, 0.0978], ["In", 0.2433, 0.2526, 0.093], ["In", 0.0078, 0.4993, 0.0925], ["In", 0.242, 0.7514, 0.0968], ["In", 0.5007, 0.0059, 0.0968], ["In", 0.7504, 0.2425, 0.0981], ["In", 0.5035, 0.5009, 0.0974], ["In", 0.7543, 0.7395, 0.0951], ["P", 0.1239, 0.3702, 0.0391], ["As", 0.3848, 0.1369, 0.042], ["P", 0.1254, 0.8838, 0.0493], ["As", 0.3668, 0.6206, 0.051], ["P", 0.6233, 0.3659, 0.053], ["As", 0.8799, 0.1247, 0.0477], ["P", 0.6167, 0.8676, 0.0535], ["As", 0.8915, 0.6328, 0.0403], ["In", 0.9897, 0.2444, 0.9904], ["In", 0.2739, 0.9816, 0.0035], ["In", 0.9859, 0.8301, 0.9915], ["In", 0.258, 0.498, 0.9948], ["In", 0.4873, 0.2934, 0.9956], ["In", 0.7512, 0.9813, 0.011], ["In", 0.4874, 0.7554, 0.0061], ["In", 0.7775, 0.4577, 0.0131], ["Lu", 0.0411, 0.8022, 0.6509], ["O", 0.7808, 0.6632, 0.6762], ["O", 0.4887, 0.7111, 0.8157], ["Lu", 0.5458, 0.2584, 0.5427], ["O", 0.3505, 0.2912, 0.5245], ["O", 0.0007, 0.2682, 0.8261], ["O", 0.3745, 0.023, 0.814], ["Lu", 0.2776, 0.1681, 0.5774], ["Lu", 0.4758, 0.2138, 0.6532], ["O", 0.8681, 0.6137, 0.9081], ["O", 0.9895, 0.6256, 0.6446], ["Lu", 0.1791, 0.8632, 0.7347], ["O", 0.7054, 0.507, 0.9549], ["Lu", 0.5093, 0.9989, 0.5898], ["O", 0.2918, 0.2259, 0.9032], ["Lu", 0.6576, 0.1773, 0.9118], ["O", 0.1481, 0.1069, 0.8561], ["Lu", 0.0723, 0.0085, 0.909], ["Lu", 0.8479, 0.4939, 0.6547], ["O", 0.5743, 0.8914, 0.5396], ["Lu", 0.7837, 0.1992, 0.6291], ["Lu", 0.257, 0.7969, 0.9262], ["O", 0.0734, 0.9425, 0.7797], ["Lu", 0.0317, 0.3123, 0.5611], ["Lu", 0.5743, 0.4555, 0.6139], ["Lu", 0.301, 0.4512, 0.557], ["O", 0.0814, 0.7686, 0.9409], ["Lu", 0.9153, 0.0031, 0.7185], ["O", 0.0948, 0.6253, 0.8557], ["O", 0.0805, 0.4395, 0.7646], ["O", 0.8675, 0.864, 0.6697], ["O", 0.7291, 0.7937, 0.895], ["O", 0.4904, 0.6234, 0.6197], ["Lu", 0.5632, 0.0185, 0.8349], ["O", 0.9033, 0.5192, 0.7234], ["O", 0.5851, 0.8297, 0.6978], ["Lu", 0.0792, 0.5526, 0.7097], ["O", 0.0775, 0.9512, 0.686], ["Lu", 0.8178, 0.7302, 0.6119], ["O", 0.391, 0.2822, 0.8062], ["O", 0.6295, 0.5895, 0.8729], ["Lu", 0.788, 0.6564, 0.843], ["Lu", 0.696, 0.9362, 0.6616], ["O", 0.5102, 0.2525, 0.7188], ["O", 0.1937, 0.3206, 0.5921], ["O", 0.3607, 0.026, 0.5457], ["O", 0.3999, 0.8497, 0.6117], ["Lu", 0.3152, 0.6779, 0.6254], ["Lu", 0.591, 0.7812, 0.7649], ["O", 0.9476, 0.8545, 0.5925], ["Lu", 0.417, 0.8938, 0.687], ["O", 0.808, 0.8294, 0.9793], ["Lu", 0.4231, 0.2954, 0.8726], ["O", 0.9067, 0.6488, 0.5555], ["Lu", 0.8632, 0.7292, 0.7326], ["O", 0.0736, 0.3948, 0.6777], ["O", 0.0216, 0.1536, 0.7198], ["O", 0.3428, 0.6308, 0.5502], ["Lu", 0.8132, 0.9424, 0.9155], ["O", 0.3585, 0.7103, 0.8819], ["O", 0.7976, 0.298, 0.766], ["Lu", 0.0072, 0.0248, 0.5836], ["Lu", 0.7421, 0.6859, 0.9482], ["O", 0.5066, 0.14, 0.8796], ["Lu", 0.5362, 0.5062, 0.9321], ["O", 0.9367, 0.4433, 0.5925], ["Lu", 0.0705, 0.8065, 0.8291], ["O", 0.7688, 0.0933, 0.6886], ["Lu", 0.509, 0.7323, 0.5601], ["Lu", 0.3407, 0.6559, 0.7476], ["Lu", 0.2531, 0.897, 0.5673], ["O", 0.2338, 0.9881, 0.9392], ["O", 0.9058, 0.0395, 0.528], ["O", 0.4314, 0.3948, 0.6504], ["O", 0.4538, 0.1707, 0.5891], ["O", 0.41, 0.8344, 0.7542], ["O", 0.5874, 0.4304, 0.775], ["O", 0.3691, 0.8278, 0.5154], ["O", 0.4335, 0.4719, 0.8776], ["O", 0.8322, 0.3219, 0.6755], ["O", 0.7193, 0.6506, 0.7747], ["Lu", 0.5179, 0.5366, 0.8207], ["O", 0.2806, 0.7501, 0.6885], ["Lu", 0.8215, 0.9273, 0.8137], ["O", 0.2828, 0.4889, 0.7171], ["O", 0.7064, 0.0363, 0.6007], ["O", 0.9224, 0.3869, 0.5057], ["O", 0.2966, 0.207, 0.6543], ["O", 0.131, 0.462, 0.5339], ["O", 0.5981, 0.1042, 0.5152], ["Lu", 0.2424, 0.3815, 0.6562], ["O", 0.7389, 0.0595, 0.8616], ["O", 0.1943, 0.4034, 0.8439], ["O", 0.8891, 0.0776, 0.7859], ["Lu", 0.3499, 0.8388, 0.823], ["O", 0.5568, 0.6897, 0.9497], ["O", 0.8051, 0.8378, 0.5129], ["O", 0.949, 0.9271, 0.8676], ["O", 0.045, 0.7344, 0.7195], ["O", 0.7289, 0.5501, 0.6043], ["O", 0.9045, 0.759, 0.8078], ["O", 0.4134, 0.4419, 0.9778], ["O", 0.5198, 0.029, 0.6593], ["Lu", 0.8337, 0.215, 0.8249], ["O", 0.1017, 0.9297, 0.5333], ["Lu", 0.274, 0.5587, 0.8648], ["O", 0.2265, 0.5278, 0.617], ["O", 0.4545, 0.9137, 0.8782], ["Lu", 0.9727, 0.7998, 0.5264], ["Lu", 0.0187, 0.4623, 0.8277], ["Lu", 0.6744, 0.1955, 0.7343], ["Lu", 0.0813, 0.12, 0.7916], ["Lu", 0.812, 0.4944, 0.5477], ["O", 0.2964, 0.0062, 0.715], ["O", 0.5851, 0.0975, 0.7756], ["Lu", 0.9621, 0.3195, 0.7222], ["O", 0.9525, 0.9777, 0.9578], ["O", 0.503, 0.6242, 0.7263], ["O", 0.6266, 0.2823, 0.6156], ["O", 0.9442, 0.1858, 0.5999], ["O", 0.3444, 0.5346, 0.7998], ["Lu", 0.7499, 0.4776, 0.7588], ["O", 0.6563, 0.7956, 0.615], ["Lu", 0.5474, 0.7636, 0.8802], ["O", 0.2183, 0.5701, 0.936], ["O", 0.1251, 0.1743, 0.5197], ["O", 0.4964, 0.4412, 0.5499], ["O", 0.645, 0.4795, 0.6846], ["Lu", 0.1749, 0.1045, 0.6841], ["O", 0.1785, 0.0366, 0.6087], ["O", 0.6476, 0.865, 0.8217], ["O", 0.6241, 0.636, 0.5151], ["O", 0.2157, 0.7519, 0.7888], ["O", 0.2051, 0.8849, 0.8675], ["Lu", 0.7333, 0.9929, 0.5344], ["O", 0.8424, 0.4917, 0.827], ["O", 0.8697, 0.3583, 0.972], ["Lu", 0.607, 0.6673, 0.6692], ["O", 0.0092, 0.4259, 0.8983], ["Lu", 0.8314, 0.4295, 0.909], ["O", 0.5555, 0.3141, 0.9342], ["Lu", 0.1245, 0.2708, 0.8844], ["Lu", 0.3937, 0.1426, 0.764], ["Lu", 0.4931, 0.4404, 0.716], ["O", 0.1624, 0.7533, 0.6005], ["Lu", 0.3205, 0.054, 0.8808], ["O", 0.2197, 0.2054, 0.7553], ["Lu", 0.0698, 0.5865, 0.583], ["O", 0.3564, 0.8401, 0.9809], ["Lu", 0.0449, 0.6006, 0.919], ["O", 0.7104, 0.3415, 0.5339], ["O", 0.0448, 0.1806, 0.9342], ["Lu", 0.2523, 0.3808, 0.7789], ["O", 0.0965, 0.67, 0.5083], ["O", 0.7903, 0.8877, 0.748], ["O", 0.7051, 0.05, 0.9537], ["O", 0.7602, 0.2909, 0.8796]]}, "definitions": "The barrier for holes is the channel's valence edge less the insulator's, and that for electrons is the insulator's conduction edge less the channel's. By our own rule, the glass's valence edge passes over one filled level for every 20 anions, which in oxides usually puts it 0.2 to 0.7 eV under the highest, and with nitrogen can put it further. Its conduction edge passes over up to as many empty levels that are spread over fewer than ten atoms.", "run_times": ["r²SCAN and HSE06 on the channel's crystal in our DFT code (8 atoms): 118 s on 16 vCPUs (AMD EPYC).", "melt, quench and vibrations of the glass with PET-MAD, 6 runs (100 atoms): 776 to 1,995 s each on 4 vCPUs (AMD EPYC, Intel Xeon).", "r²SCAN relaxation of the glass in our DFT code, 6 runs (100 atoms): 135 to 831 s each on 16 vCPUs (AMD EPYC).", "levels of the glass in our DFT code, once with HSE06 and twice with dielectric-dependent PBE0, 6 runs (100 atoms): 531 to 915 s each on 16 vCPUs (AMD EPYC, Intel Xeon).", "melt and quench of the insulator on the channel with PET-MAD, 10 runs (245 atoms): 1,055 to 3,282 s each on 16 vCPUs (AMD EPYC, Intel Xeon).", "r²SCAN relaxation of the stack in our DFT code, 10 runs (245 atoms): 354 to 1,009 s each on 16 vCPUs (AMD EPYC, Intel Xeon)."]}